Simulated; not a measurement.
{"formula": "LiMnO(AsO4)", "space_group": "P-1", "property": "phonon spectrum", "method": {"name": "harmonic phonons by finite displacements in r²SCAN+U", "program": "The DFT code for the forces and phonopy 4.13 for the dynamical matrices, with our own scripts for the force constants, their interpolation and the sums", "known_error": "In our tests of r²SCAN on magnetic insulators, mostly with a U, the highest optical frequency at Γ, without any longitudinal shift, was typically 1% from the measured one and at worst 35% (17 crystals), and the entropy, which lacks the spins' part, up to 22% too low (4). Those tests had phonopy's usual interpolation, and not this one, which hasn't been tested against measurement. It's least sure for the softest sound waves, which it can make too stiff or too soft, and so for the displacements, above all in layers, chains or molecules."}, "notes": ["The force constants are from frozen waves at 8 distinct wavevectors, on a superlattice that is at least 10 Å across.", "The LO–TO splitting is from Born charges and ε∞ found by perturbation theory with PBEsol+U, on the crystal as relaxed in PBEsol+U, with a U of 3.9 eV on Mn, so the longitudinal modes and the highest frequency are less sure than the rest.", "The sums over the modes are given whether or not the crystal survives to each temperature, and leave out anharmonicity, thermal expansion and the spins' part.", "An instability between the calculated wavevectors could be missed, as could a weak one to a uniform strain.", "The Debye temperature is that of a Debye spectrum with the same mean frequency, and can lie far from the usual one, which rests on the sound waves.", "Wavevectors q are in the reciprocal axes of the conventional cell.", "The remaining notes are on the crystal's structure and ground state.", "In our tests on oxides, the gap in r²SCAN with a U missed measured ones by 0.5 eV on average, and was about as often too wide as too narrow.", "r²SCAN+U can choose the wrong magnetic order, or give one to a crystal that really has none."], "values": {"has_imaginary_modes": false, "highest_frequency_cm-1": 908, "optical_frequencies_at_gamma_cm-1": [102, 156, 166, 183, 195, 201, 217, 222, 236, 255, 257, 264, 280, 294, 305, 318, 323, 325, 342, 345, 356, 367, 386, 399, 440, 450, 454, 462, 474, 482, 517, 519, 528, 533, 542, 552, 718, 742, 778, 792, 803, 817, 850, 864, 886], "frequencies_at_zone_boundary_cm-1": {"q = (0, 1/2, 0)": [83, 87, 132, 150, 157, 178, 193, 199, 210, 219, 236, 237, 247, 253, 261, 275, 276, 285, 307, 309, 344, 348, 357, 365, 374, 376, 399, 428, 454, 459, 474, 480, 500, 509, 515, 525, 540, 545, 571, 723, 771, 776, 797, 813, 832, 858, 871, 906], "q = (1/2, 0, 0)": [86, 103, 108, 146, 156, 176, 178, 191, 194, 223, 228, 234, 244, 260, 264, 267, 276, 291, 293, 310, 311, 319, 361, 373, 374, 403, 420, 425, 439, 461, 469, 485, 502, 515, 516, 535, 535, 541, 594, 724, 749, 789, 794, 800, 836, 857, 872, 908], "q = (0, 1/2, 1/2)": [87, 104, 121, 152, 173, 179, 192, 207, 219, 226, 235, 240, 244, 253, 256, 264, 290, 294, 315, 328, 332, 344, 350, 361, 382, 405, 423, 424, 437, 444, 457, 489, 492, 507, 515, 515, 533, 556, 685, 718, 771, 779, 809, 814, 845, 846, 872, 903], "q = (0, 0, 1/2)": [87, 92, 106, 129, 146, 158, 168, 197, 205, 214, 231, 236, 255, 258, 262, 276, 287, 306, 317, 319, 349, 350, 356, 363, 394, 396, 419, 423, 431, 451, 454, 475, 489, 510, 518, 531, 539, 539, 712, 727, 747, 773, 796, 819, 855, 857, 886, 891], "q = (1/2, 0, 1/2)": [94, 97, 129, 150, 153, 175, 179, 192, 204, 207, 214, 226, 253, 257, 264, 274, 283, 294, 316, 323, 328, 349, 361, 364, 378, 390, 418, 419, 441, 452, 464, 469, 488, 498, 516, 536, 547, 578, 700, 705, 750, 781, 802, 814, 843, 849, 876, 901], "q = (1/2, 1/2, 0)": [132, 134, 144, 154, 170, 181, 190, 200, 209, 218, 220, 240, 242, 247, 248, 267, 277, 292, 300, 300, 324, 329, 348, 361, 379, 384, 423, 428, 446, 457, 468, 481, 494, 514, 524, 531, 536, 549, 567, 716, 771, 791, 801, 812, 839, 852, 865, 902], "q = (1/2, 1/2, 1/2)": [132, 141, 151, 167, 175, 186, 190, 196, 210, 214, 227, 230, 246, 252, 263, 264, 281, 297, 299, 305, 321, 348, 352, 355, 373, 397, 422, 437, 454, 455, 465, 472, 497, 498, 514, 535, 535, 545, 685, 698, 774, 799, 801, 802, 838, 844, 889, 894]}, "dispersion_cm-1": {"(ζ, 0, 0)": {"ζ = 0": [0, 0, 0, 102, 156, 166, 184, 195, 210, 217, 225, 236, 255, 257, 265, 280, 297, 305, 318, 323, 339, 342, 350, 356, 377, 386, 403, 440, 454, 456, 470, 482, 494, 517, 519, 528, 533, 543, 577, 718, 743, 792, 796, 817, 848, 864, 879, 886], "ζ = 1/4*": [54, 71, 103, 121, 152, 159, 174, 201, 211, 225, 229, 233, 245, 254, 264, 275, 280, 296, 305, 317, 326, 337, 352, 373, 386, 393, 404, 435, 440, 454, 469, 481, 502, 515, 524, 528, 536, 544, 584, 721, 748, 787, 798, 814, 840, 856, 875, 899], "ζ = 1/2": [86, 103, 108, 146, 156, 176, 178, 191, 194, 223, 228, 234, 244, 260, 264, 267, 276, 291, 293, 310, 311, 319, 361, 373, 374, 403, 420, 425, 439, 461, 469, 485, 502, 515, 516, 535, 535, 541, 594, 724, 749, 789, 794, 800, 836, 857, 872, 908]}, "(0, ζ, 0)": {"ζ = 0": [0, 0, 0, 102, 156, 167, 183, 195, 217, 217, 225, 236, 257, 259, 265, 292, 300, 305, 318, 323, 332, 342, 345, 356, 377, 386, 408, 440, 453, 454, 465, 482, 501, 517, 525, 528, 537, 546, 559, 718, 768, 779, 792, 817, 848, 864, 882, 886], "ζ = 1/4*": [57, 64, 116, 136, 148, 164, 180, 198, 217, 222, 228, 237, 244, 256, 265, 277, 284, 301, 314, 321, 336, 352, 353, 364, 377, 381, 405, 429, 445, 455, 468, 490, 502, 515, 516, 531, 541, 544, 563, 721, 771, 778, 795, 815, 841, 860, 873, 899], "ζ = 1/2": [83, 87, 132, 150, 157, 178, 193, 199, 210, 219, 236, 237, 247, 253, 261, 275, 276, 285, 307, 309, 344, 348, 357, 365, 374, 376, 399, 428, 454, 459, 474, 480, 500, 509, 515, 525, 540, 545, 571, 723, 771, 776, 797, 813, 832, 858, 871, 906]}, "(0, 0, ζ)": {"ζ = 0": [0, 0, 0, 102, 156, 167, 184, 195, 207, 217, 222, 236, 255, 257, 265, 282, 296, 305, 318, 323, 339, 342, 345, 356, 386, 388, 402, 440, 452, 454, 465, 478, 482, 517, 519, 528, 542, 547, 691, 718, 743, 779, 792, 817, 850, 864, 864, 886], "ζ = 1/4*": [53, 58, 97, 106, 145, 166, 176, 197, 211, 215, 221, 239, 248, 261, 271, 274, 294, 303, 319, 326, 336, 345, 350, 362, 388, 398, 402, 434, 443, 450, 467, 474, 483, 516, 522, 525, 537, 544, 701, 725, 745, 775, 794, 818, 852, 859, 876, 890], "ζ = 1/2": [87, 92, 106, 129, 146, 158, 168, 197, 205, 214, 231, 236, 255, 258, 262, 276, 287, 306, 317, 319, 349, 350, 356, 363, 394, 396, 419, 423, 431, 451, 454, 475, 489, 510, 518, 531, 539, 539, 712, 727, 747, 773, 796, 819, 855, 857, 886, 891]}}, "density_of_states": {"bin_width_cm-1": 50, "percent_of_modes": [0, 2, 6, 9, 11, 10, 9, 8, 6, 9, 9, 3, 1, 1, 2, 5, 6, 5, 0]}, "mean_frequency_cm-1": 422, "mean_frequency_by_element_cm-1": {"Li": 314, "Mn": 339, "As": 327, "O": 480}, "debye_temperature_of_the_mean_frequency_K": 810, "widest_gap_cm-1": 10, "branch_groups": [{"branches": 44, "range_cm-1": [0, 819], "kinetic_energy_percent": {"O": 60, "Li": 14, "Mn": 14, "As": 13}}, {"branches": 4, "range_cm-1": [829, 908], "kinetic_energy_percent": {"O": 90}}], "zero_point_energy_meV_per_atom": 78.5, "vibrational_free_energy_meV_per_atom": {"50 K": 78, "100 K": 78, "200 K": 71, "298 K": 58, "600 K": -15, "1000 K": -165}, "vibrational_entropy_J_per_K_mol_atoms": {"50 K": 0.5, "100 K": 2.9, "200 K": 9.4, "298 K": 15.7, "600 K": 29.9, "1000 K": 41.9}, "isochoric_heat_capacity_J_per_K_mol_atoms": {"50 K": 1.5, "100 K": 5.9, "200 K": 13.4, "298 K": 17.6, "600 K": 22.5, "1000 K": 24.0}, "isochoric_specific_heat_at_298_K_J_per_g_K": 0.651, "mean_on_site_force_constant_N_per_m": {"Li": 45, "Mn": 449, "As": 731, "O": 270}, "rms_displacement_along_one_axis_at_298_K_Å": {"Li": 0.131, "Mn": 0.058, "As": 0.059, "O": 0.081}, "rms_displacement_along_one_axis_at_0_K_Å": {"Li": 0.094, "Mn": 0.035, "As": 0.033, "O": 0.055}, "rms_displacement_by_axis_at_298_K_Å": {"Li": {"a": 0.111, "b": 0.124, "c": 0.137}, "Mn": {"a": 0.059, "b": 0.059, "c": 0.054}, "As": {"a": 0.059, "b": 0.058, "c": 0.061}, "O": {"a": 0.076, "b": 0.082, "c": 0.081}}}, "structure": {"cell": {"a": 5.147, "b": 5.362, "c": 6.858, "alpha": 105.13, "beta": 102.8, "gamma": 106.8}, "sites": [["Li", "2i", 0.3355, 0.7257, 0.2915], ["Mn", "1a", 0, 0, 0], ["Mn", "1b", 0, 0, 0.5], ["As", "2i", 0.3095, 0.6741, 0.7584], ["O", "2i", 0.0319, 0.6512, 0.8552], ["O", "2i", 0.0962, 0.9435, 0.2541], ["O", "2i", 0.2946, 0.8593, 0.5908], ["O", "2i", 0.3008, 0.3617, 0.6143], ["O", "2i", 0.3867, 0.2022, 0.0329]], "relaxed_in": "r²SCAN+U (U = 1.7 eV on Mn)", "starting_structure": "a calculated one from the Materials Project"}, "ground_state": {"method": "r²SCAN+U", "program": "dft", "energy_above_hull_meV_per_atom": 30, "magnetic_order": "antiferromagnetic"}, "notes_on_the_results": {"notes": ["For the interpolation, each force constant, apart from the dipoles' part, which is summed by Ewald's method, is shared among its pair's periodic images, with weights that fall as the seventh power of their distance, and the shares are then adjusted to meet Born and Huang's conditions of rotational invariance and zero stress. That leaves the modes at the superlattice's own wavevectors as they were calculated.", "The optical frequencies at Γ are without the shift of the longitudinal modes, which takes none above the highest.", "The zone's boundary is listed only where a wave doubles the cell. The softest mode there has 39% of its kinetic energy on As, 36% on O and 23% on Mn, and moves the atoms mostly along a. O moves furthest.", "The forces are those of its calculated antiferromagnetic order at 0 K.", "The dispersion's lines are in the reciprocal axes of the conventional cell, and run from Γ up to the wave that doubles the primitive cell. A point with * is interpolated, which is least sure for the lowest branches, and can make a real mode imaginary, or an imaginary one real. At ζ = 0 the longitudinal modes have their shift for that direction."]}, "run_times": {"this_property": ["r²SCAN+U single point, 232 runs (spin-polarised): from 19 s to 79 s (both of those: 32 atoms, 72 k-points) on 16 vCPUs, summing to 2.8 h.", "PBEsol+U single point, 2 runs (32 atoms, spin-polarised): 9 s (30 k-points) and 22 s (120 k-points) on 16 vCPUs (AMD EPYC).", "PBEsol+U relaxation (32 atoms, 30 k-points, spin-polarised, 6 steps): 17 s on 16 vCPUs (AMD EPYC).", "PBEsol+U single point with band energies, 3 runs (32 atoms, 120 k-points, spin-polarised): from 21 s (bands at 15 k-points) to 47 s (bands at 66 k-points) on 16 vCPUs (AMD EPYC), summing to 1.9 min.", "PBEsol+U DFPT permittivity and Born charges with their ground state (32 atoms, 72 k-points, further k-points of its own for the field's response, spin-polarised): 2.6 min on 16 vCPUs (AMD EPYC).", "phonopy, phonon spectrum and thermal properties from given force constants (16 atoms): 9 s on 4 vCPUs (AMD EPYC).", "phonopy, phonon spectrum and thermal properties from given force constants (16 atoms): 99 s on 1 vCPU (Intel Xeon).", "phonopy, phonon density of states from given force constants (16 atoms): 40 s on 1 vCPU (Intel Xeon).", "phonopy, phonon dispersion from given force constants (16 atoms): 1 s on 1 vCPU (Intel Xeon).", "Together these used 46 vCPU-hours."]}}